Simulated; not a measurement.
{"formula": "K3AlAs2", "space_group": "P-1", "property": "point defect", "of": {"defect": "interstitial As"}, "method": {"name": "r²SCAN+rVV10 supercell at one k-point, searched from several starting structures in PBEsol, corrected for its size, and set against HSE06's band edges", "program": "VASP 6.6.1, with our DFT code for the band edges and the permittivity, and pydefect 0.10.1 for the correction", "known_error": "This sort of defect wasn't checked systematically, but donors' levels deeper than 0.1 eV were 0.4 eV from measured ones on average, and anion vacancies' 0.6 eV, and localised holes were up to 0.8 eV too deep; formation energies were 0.5 eV off for Schottky and Frenkel pairs, nearly all in halides, and a like calculation of neutral oxygen vacancies was 0.8 eV off."}, "notes": ["Charges from +1 to −3 were calculated, in a supercell of 96 atoms whose images lie 12.6 Å apart. There, at one mean-value k-point, away from Γ, VASP relaxed 16 defect structures with PBEsol, and then, with r²SCAN+rVV10, the best at each charge that the defect held. A relaxation stops, often at its first step in the second functional, once it is predicted to gain under 4 meV more in the first or 8 meV in the second, and that gain is counted. One that runs out of steps may have up to 50 meV left. The size correction (after Kumagai and Oba) uses a static permittivity of 9.0 to 13.5 by axis.", "Only its likeliest places were calculated, so a lower one may have been missed. Only the nearest neighbours are listed, so longer bonds may be left out."], "caution": "Some of these results are doubtful; see the notes after them.", "structure": {"cell": {"a": 8.983, "b": 12.05, "c": 15.443, "alpha": 96.96, "beta": 106.77, "gamma": 108}, "sites": [["K", "2i", 0.0122, 0.2611, 0.317], ["K", "2i", 0.0182, 0.101, 0.6941], ["K", "2i", 0.0698, 0.3923, 0.5897], ["K", "2i", 0.1531, 0.5812, 0.9757], ["K", "2i", 0.1701, 0.0747, 0.1562], ["K", "2i", 0.2157, 0.5809, 0.257], ["K", "2i", 0.3061, 0.8743, 0.9796], ["K", "2i", 0.3323, 0.7443, 0.6179], ["K", "2i", 0.3847, 0.3994, 0.8519], ["K", "2i", 0.3994, 0.8793, 0.4155], ["K", "2i", 0.4198, 0.0698, 0.7543], ["K", "2i", 0.4643, 0.4178, 0.3086], ["Al", "2i", 0.0867, 0.2318, 0.9468], ["Al", "2i", 0.1683, 0.1109, 0.5098], ["Al", "2i", 0.4173, 0.3559, 0.5088], ["Al", "2i", 0.4287, 0.2815, 0.0771], ["As", "2i", 0.1337, 0.9061, 0.54], ["As", "2i", 0.172, 0.7942, 0.1586], ["As", "2i", 0.2269, 0.373, 0.0948], ["As", "2i", 0.2775, 0.1284, 0.9315], ["As", "2i", 0.2852, 0.5112, 0.4614], ["As", "2i", 0.3023, 0.6635, 0.8147], ["As", "2i", 0.3071, 0.1582, 0.3916], ["As", "2i", 0.3661, 0.2797, 0.646]], "relaxed_in": "r²SCAN+rVV10", "starting_structure": "a measured one from the Crystallography Open Database"}, "values": {"host_band_gap_eV": 1.16, "stable_charges": [0, -1], "further_charges_may_be_stable": true, "transition_levels": [{"charges": "0/-1", "above_valence_band_eV": 0.62, "below_conduction_band_eV": 0.54, "kind": "hole localised at the defect"}], "formation_energy_with_fermi_level_at_valence_band_top_eV": {"+1": 0.91, "0": 0.36, "-1": 0.97, "-2": 2.8, "-3": 4.16}, "formation_energy_with_fermi_level_in_mid_gap_eV": 0.36, "growth_for_these_energies": {"favours_the_defect": "most", "chemical_potentials_from_elements_at_0_K_eV": {"As": -0.68}, "in_equilibrium_with": ["solid K₃Al₂As₃ from the Materials Project", "solid K₅As₄ from the Materials Project"]}, "opposite_growth": {"chemical_potentials_from_elements_at_0_K_eV": {"As": -1.88}, "in_equilibrium_with": ["elemental Al", "solid K₆AlAs₃ (structure by analogy)"], "adds_to_formation_energy_eV": 1.2}, "unpaired_electrons": {"0": 1, "-1": 0}, "capture_of_a_carrier": {"charge_before": 0, "captures": "electron", "zero_phonon_line_eV": 0.54, "relaxation_energy_eV": 0.33, "mean_phonon_energy_meV": 28, "huang_rhys_factor": 12.0, "classical_barrier_to_nonradiative_capture_eV": 0.03, "emission_peak_if_radiative_eV": null, "emission_width_at_300_K_eV": null}}, "ground_state": {"method": "r²SCAN+rVV10", "program": "our DFT code", "energy_above_hull_meV_per_atom": 0, "magnetic_order": "none"}, "notes_on_the_results": {"notes": ["Aligned by the mean electrostatic potential, HSE06's valence-band top lies 0.24 eV below r²SCAN+rVV10's, and its conduction-band bottom 0.10 eV above r²SCAN+rVV10's, whose gap is 0.81 eV with the supercell's settings. Unless it is said below, a deep level stays put while those edges move, so its depth changes by that edge's shift.", "At the level (0/−1) the hole is localised on a pair of As that were 2.57 Å apart. Its energy is taken from the orbital that it empties, in the distorted cell with that orbital filled, since r²SCAN would spread it out, and moves with the valence-band top from r²SCAN to HSE06. It isn't known whether the defect can turn positive, since no starting structure put a second hole into the first one's distortion.", "At a charge of −1, it has 1 Al at 2.41 Å, 1 As at 2.57 Å and 4 K at 3.18 to 3.29 Å. At a charge of 0 the defect has the localised hole. It is shared by two As, which close from 2.57 to 2.43 Å and hold 37% and 28% of its orbital.", "At a charge of +1 it or the atoms near it can rearrange, but the best such structure that was found misses being stable by 0.56 eV where it comes nearest: it has 2 As at 2.44 to 2.59 Å, and one K atom has moved 0.9 Å away from it.", "From its element at 0 K, whatever else that would form, it costs 0.68 eV less.", "At a charge of 0 the defect can capture an electron from the conduction-band bottom, which frees 0.54 eV. The atoms then move, by 3.1 amu^½ Å in mass-weighted distance, and give 0.33 eV to phonons, so the emission peaks at 0.21 eV. Of that relaxation, 0.12 eV is the correction for the cell's size, mostly for the ions' polarisation beyond it. The motion and its forces are only those within the cell. By the forces that set off that motion, the phonons' mean energy is 28 meV, and so the Huang–Rhys factor is 12. That makes the band 0.23 eV wide at half its height in the cold, and 0.32 eV at 300 K. The two states' parabolas cross 0.03 eV up, which is the classical barrier to capture without light. Any error in HSE06's gap passes into these energies. Stiff modes rule the phonons' mean energy, so the Huang–Rhys factor is a lower bound. By these energies so much of what the capture frees goes to phonons that it would hardly give light, so its peak and width are only for information. In our tests in GaN, this method's emission peaks were 0.15 to 0.9 eV too low.", "With the Fermi level less than 0.18 eV below the conduction-band bottom its energy is below zero, so it would form until it had pushed the Fermi level back.", "Another form of this crystal is 3 meV per atom lower, so this one may be unstable to a distortion that this supercell can't hold.", "The remaining notes are on the crystal's structure and ground state.", "At its size, the gap in r²SCAN+rVV10 is typically 20 to 40% too narrow, by our tests, and can be under half the real one."]}, "run_times": {"this_property": ["Our DFT code, r²SCAN single point, 2 runs (48 atoms): 19 s (8 k-points) and 29 s (30 k-points) on 16 vCPUs.", "Our DFT code, r²SCAN single point with band energies, 3 runs (48 atoms, 18 k-points): from 20 s (bands at 7 k-points) to 2.4 min (bands at 94 k-points) on 16 vCPUs, summing to 3.6 min.", "Our DFT code, HSE06 single point (48 atoms, 4 k-points): 14 min on 32 vCPUs (Intel Xeon).", "Our DFT code, r²SCAN DFPT Γ-point phonons, permittivity and Born charges with their ground state (48 atoms, 18 k-points, further k-points of its own for the field's response): 93 min on 16 vCPUs (Intel Xeon).", "pydefect, finite-size charge corrections, 23 runs: 2 to 4 s each on 4 vCPUs (AMD EPYC), summing to 62 s.", "Its runs, timed or not, include those on the perfect crystal, and any on an element, but not those behind its hull of competing phases."]}}